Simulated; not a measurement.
{"formula": "MnAlSi", "space_group": "I4mm", "property": "point defect", "of": {"defect": "In on Si's site"}, "method": {"name": "HSE06 supercell at one k-point, with the atoms held where r²SCAN left them after a search in PBEsol, and corrected for its size", "program": "VASP 6.6.1, with our DFT code for the band gap and the permittivities, and pydefect 0.10.1 for the correction", "known_error": "Only two deep acceptors' levels were checked, which were 0.06 and 0.13 eV deeper than measured."}, "notes": ["Charges from +1 to −1 were calculated, in a supercell of 60 atoms whose images lie 9.5 Å apart. There, at one mean-value k-point, away from Γ, VASP relaxed eight defect structures with PBEsol, and then, with r²SCAN, the best at each charge that the defect held. A relaxation stops, often at its first step in the second functional, once it is predicted to gain under 4 meV more in the first or 8 meV in the second, and that gain is counted. One that runs out of steps may have up to 50 meV left. The size correction (after Kumagai and Oba) uses a static permittivity of 37 to 43 by axis.", "Only the nearest neighbours are listed, so longer bonds may be left out.", "The remaining notes are on the crystal's structure and ground state.", "In an intermetallic compound, boride, carbide or silicide of a transition metal, the gap in r²SCAN can be too wide as well as too narrow."], "caution": "Some of these results are doubtful; see the notes after them.", "values": {"host_band_gap_eV": 2.04, "stable_charges": null, "transition_levels": [{"charges": "0/-1", "above_valence_band_eV": null, "below_conduction_band_eV": null}]}, "structure": {"cell": {"a": 2.998, "c": 7.925}, "sites": [["Mn", "2a", 0, 0, 0], ["Al", "2a", 0, 0, 0.3272], ["Si", "2a", 0, 0, 0.6419]], "relaxed_in": "r²SCAN", "starting_structure": "a calculated one from the Alexandria database"}, "ground_state": {"method": "r²SCAN", "program": "our DFT code", "energy_above_hull_meV_per_atom": 30, "magnetic_order": "none"}, "notes_on_the_results": {"notes": ["VASP then ran HSE06 on two of the defect's structures and on the perfect cell, with the atoms held. Those are the states that were stable in r²SCAN or might become so, and the hybrid hasn't tested any other charge. The valence-band top is the perfect cell's highest level, moved by r²SCAN's step from its k-point to the true top, and the gap of 2.0 eV is HSE06's by our DFT code.", "A carrier that is widely spread in r²SCAN isn't shown to be localised in the hybrid. In so small a cell its exchange with itself and the size correction then make its level too deep, so that isn't settled. In our tests such acceptors came out 0.15 to 0.35 eV deeper than measured.", "As the Fermi level rises through the gap, the defect's charge seems to go from 0 to −1. (0/−1) isn't settled, and came out 0.86 eV above the valence-band top and 1.18 eV below the conduction-band bottom. No positive state was found to be stable in the gap.", "Counting from the valence-band top, the study from r²SCAN's energies, in the same gap, has (0/−1) shallow, under 0.01 eV from the valence-band top by a hydrogen-like model.", "At a charge of −1, it has 5 Mn at 2.57 to 2.76 Å, 5 Al at 2.62 Å and 4 Si at 3.00 Å, where Si had 5 Mn at 2.40 to 2.84 Å, 5 Al at 2.49 to 2.58 Å and 4 Si at 3.00 Å. At a charge of 0, with one unpaired electron, it has 5 Mn at 2.57 to 2.75 Å, 5 Al at 2.61 to 2.64 Å and 4 Si at 3.00 Å, where Si had 5 Mn at 2.40 to 2.84 Å, 5 Al at 2.49 to 2.58 Å and 4 Si at 3.00 Å.", "At a charge of 0, HSE06 leaves a force of 0.9 eV/Å, net of any in the perfect cell, on an atom, so that state might gain up to some tenths of an eV by relaxing.", "At a charge of 0 the host's own atoms have taken moments in the hybrid, which the runs without spin lack. That can make it far too stable, so these levels and energies can't be trusted.", "The remaining notes are on the crystal's structure and ground state.", "The crystal lies 30 meV per atom above another structure of this formula, one from our own calculations in space group P4/nmm."]}, "run_times": {"this_property": ["Our DFT code, r²SCAN single point (3 atoms, 243 k-points): 5 s on 4 vCPUs (AMD EPYC).", "Our DFT code, HSE06 single point with band energies (3 atoms, 512 k-points, bands at 5 k-points): 7.5 min on 16 vCPUs (AMD EPYC).", "Our DFT code, r²SCAN single point with band energies (3 atoms, 512 k-points, bands at 4 k-points): 5 s on 4 vCPUs (AMD EPYC).", "Our DFT code, r²SCAN DFPT Γ-point phonons, permittivity and Born charges with their ground state (3 atoms, 800 k-points, further k-points of its own for the field's response): 6 s on 16 vCPUs (AMD EPYC).", "pydefect, finite-size charge corrections, 8 runs: 2 to 3 s each on 4 vCPUs (AMD EPYC), summing to 21 s.", "Its runs, timed or not, include those on the perfect crystal, and the semilocal search for the defect's structures."]}}